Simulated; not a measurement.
{"formula": "Nb2VFe5B2", "space_group": "P4/mbm", "property": "magnetic ground state among collinear orders", "method": {"name": "r²SCAN", "program": "dft", "known_error": "On metals of V to Ni other than oxides and halides in our tests, it told rightly whether a magnet has a net moment or is an antiferromagnet in 82 of 96, made strong magnets' net moments 14% too large on average, and gave moments to 13 of 22 that have no magnetic order. Its competing phases and elements may have used any of our builds. Put on one zero, their energies agreed within 0.13 meV per atom in nine of ten, but about one magnetic run in fifty ended in another state."}, "notes": ["The moments are spins alone, and a site's is that within a sphere whose radius is about 0.4 of its atom's shortest bond.", "A label such as Fe1 counts that element's sites, in the structure's order.", "The polarisation is averaged over about 0.1 eV.", "Moments that are too large can reverse the polarisation's sign, as they do in iron.", "r²SCAN puts the magnetic metals Cr, Fe and Co too low in energy beside many of their compounds, so one that has been made can seem unstable, most of all where that element is among its competing phases.", "In our tests r²SCAN made most magnetic metals' net moments too large, a few by over half. A weak moment can be several times too large, and even a large one may not be real."], "caution": "Some of these results are doubtful; see the notes after them.", "values": {"magnetic_order": "ferrimagnetic", "kind_of_order_is_decided_in_this_method": false, "net_moment_μB_per_formula_unit": 0.33, "magnetisation_T": 0.035, "site_moments_μB": {"V": [0.78, -0.73], "Fe1": 0.77, "Fe2": [1.21, -1.4]}, "spin_polarisation_at_fermi_level_percent": 2, "list_of_orders": [{"order": "the ground state's order (spins opposed in all of the Fe2–V pairs at 2.44 Å, half of the Fe1–Fe2 pairs at 2.52 Å and none of the Fe1–Fe1 pairs at 6.08 Å)", "energy_meV_per_magnetic_atom": -11.6}, {"order": "spins opposed in all of the Fe2–V pairs at 2.44 Å, half of the Fe1–Fe2 pairs at 2.52 Å and all of the Fe1–Fe1 pairs at 6.08 Å", "energy_meV_per_magnetic_atom": -11.4}, {"order": "spins opposed in 3/4 of the Fe2–V pairs at 2.44 Å, half of the Fe1–Fe2 pairs at 2.52 Å and none of the Fe1–Fe1 pairs at 6.08 Å (0.4 μB on V and 0.7 to 1.2 μB on Fe)", "energy_meV_per_magnetic_atom": -1.6}, {"order": "spins opposed in all of the Fe2–V pairs at 2.44 Å, all of the Fe1–Fe2 pairs at 2.52 Å and none of the Fe1–Fe1 pairs at 6.08 Å (0.6 μB on V and 0.8 to 1.1 μB on Fe)", "energy_meV_per_magnetic_atom": 0}]}, "structure": {"cell": {"a": 8.6, "c": 2.981}, "sites": [["Nb", "4g", 0.176, 0.676, 0], ["V", "2a", 0, 0, 0], ["Fe", "2c", 0, 0.5, 0.5], ["Fe", "8j", 0.0678, 0.2168, 0.5], ["B", "4g", 0.3802, 0.8802, 0]], "relaxed_in": "r²SCAN", "starting_structure": "a calculated one from the Alexandria database"}, "ground_state": {"method": "r²SCAN", "program": "dft", "energy_above_hull_meV_per_atom": 170}, "notes_on_the_results": {"notes": ["By their coarse meshes of k-points, the list's energies can be several meV off.", "The magnetic order is undecided, since the lowest states are too close to rank with confidence. One of them has opposed spins and no net moment, and the values are for another. Spins are opposed in all of the Fe2–V pairs at 2.46 Å and in half of the Fe1–Fe2 pairs at 2.50 Å.", "This is the lowest state found from 64 collinear starts. The list's distances and energies, per V or Fe atom, are from rougher runs with fewer k-points, on the structure relaxed from parallel spins. With the two compared states relaxed and with the full k-points, this state lies 13.6 meV per V or Fe atom below the state that parallel spins led to. Some spins of a parallel start turned over by themselves, so there is no relaxed parallel state to compare with. The list leaves out further states, from −1.2 up."]}}